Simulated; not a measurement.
{"formula": "Ti3Mn3GeSi2", "space_group": "P-62m", "property": "optical response and colour of a metal", "method": {"name": "r²SCAN", "program": "dft", "known_error": "In our tests on 21 metals, its reflectance near 633 nm missed the measured one by 4 percentage points in the median, but by 19 to 28 in copper, TiN and AuAl₂, and in an earlier test by 38 in VN."}, "notes": ["The spectrum is that of independent particles, without local fields or spin–orbit coupling. The free electrons' damping isn't calculated, but taken as 0.1 eV. The transitions between bands are smeared by 0.1 eV, and their lifetimes, which would smooth peaks and dips, are left out.", "A reflectance is a flat surface's at normal incidence, and the colour is that of its mirror reflection in daylight. They and ε are means over polarisations. The film is free-standing and has that mean ε, and the sunlight is AM1.5G. The sphere is far smaller than the wavelength, and a value for a range is a mean over photon energy.", "These are the figures of the magnetic order that is given, and can change much with that order. The plasma energy and colour can be far off if the moments are false.", "The lowest plasmon is taken as the first energy at which ε₁ rises through zero with an ε₂ under 2, or under 5 if that zero is sharp. The strongest peak of energy loss can lie far higher. Over 8 eV ε₁ often grazes zero, so the plasmon can be many eV wide, and another zero could have counted. Its energy hasn't been tested against measurement.", "The remaining notes are on the crystal's structure and ground state.", "r²SCAN can give a metal moments that are too large, or that the real one lacks, and can choose the wrong order.", "r²SCAN's large moments on Mn made several metals' volumes over 5% too large in our tests."], "values": {"unscreened_plasma_energy_of_free_electrons_eV": 2.33, "least_unscreened_plasma_energy_over_polarisations_eV": 1.65, "polarisation_of_plasmon_and_onset": "along c", "lowest_plasmon_eV": 18.2, "interband_onset_eV": null, "reflectance_percent": {"450 nm": 48, "550 nm": 49, "633 nm": 59, "650 nm": 59}, "permittivity_at_633_nm": {"ε1": -2.2, "ε2": 26}, "interband_ε2": {"0.5 eV": 36, "0.75 eV": 37, "1 eV": 28, "1.25 eV": 26, "1.5 eV": 26, "2 eV": 24, "3 eV": 15, "5 eV": 8.7}, "plasmonic_quality_−ε1/ε2_at_633_nm": 0.09, "colour_CIELAB": {"L*": 77, "a*": 7, "b*": 4, "C*": 9}, "sunlight_absorbed_by_an_opaque_piece_percent": 46, "daylight_through_a_10_nm_film_percent": 26, "width_of_hyperbolic_range_eV": 0.0, "absorption_of_a_small_sphere_in_water_um2_per_um3": {"400 to 700 nm": 14, "700 to 1350 nm": 4.4}, "mean_interband_ε2_from_800_to_2500_nm": 29}, "structure": {"cell": {"a": 6.541, "c": 3.567}, "sites": [["Ti", "3f", 0.416, 0, 0], ["Mn", "3g", 0.7417, 0, 0.5], ["Ge", "1a", 0, 0, 0], ["Si", "2d", "1/3", "2/3", 0.5]], "relaxed_in": "r²SCAN", "starting_structure": "a calculated one from the Open Quantum Materials Database"}, "ground_state": {"method": "r²SCAN", "program": "dft", "energy_above_hull_meV_per_atom": 26, "magnetic_order": "ferrimagnetic"}, "notes_on_the_results": {"notes": ["The free electrons' plasma energy is 2.33 eV (1.7 across c and 3.3 along c). The plasmon is given for light polarised along c, where the crystal conducts best. That polarisation's ε₁ first rises through zero at 1.07 eV, but with an ε₂ of 20 that is too damped to count as a plasmon. The lowest zero that is sharp, or has little loss, is the plasmon at 18.20 eV.", "Up to 8 eV, the mean ε₂ of the transitions between bands has a local peak of 7.9 at 7.6 eV. For light polarised along c, the ε₂ of the transitions between bands is already over 1 at 0.3 eV, the lowest energy that is looked at, so no onset is given. A clear window, in which it stays under 1 just above the plasmon, is looked for only where the plasmon lies under 5 eV.", "At 633 nm, depending on the polarisation, it reflects 61% across c and 55% along c, a contrast of 6 points.", "The absorption of a small sphere of it in water has no strong, clear peak between 0.5 and 5 eV, but rises to 49 μm² per μm³ by 5 eV. The sphere's plasmon needs ε₁ near −3.5 and a small ε₂.", "From 2.93 eV to 3.95 eV, ε₁ is negative for one polarisation and positive for another, and that is the widest of several such stretches. But to count as hyperbolic it has to be larger in size than ε₂ in both, and no such range is 0.05 eV wide. Within that stretch it comes nearest at 3.60 eV, where ε is −1.8 + 10i across c and 3.0 + 14i along c."]}, "run_times": {"this_property": ["r²SCAN single point with independent-particle optics (9 atoms, 896 k-points, 127 bands, k·p interpolation between the k-points, spin-polarised): 3.2 min on 4 vCPUs (AMD EPYC)."]}}